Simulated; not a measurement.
{"formula": "V2OF7", "space_group": "Cm", "property": "refractive index and optical absorption", "method": {"name": "r²SCAN+U+rVV10 by independent particles, moved to HSE06's gap, without excitons, local fields, phonons or spin–orbit coupling", "program": "dft", "known_error": "We have no test on magnets, and in our tests on 54 other crystals with direct gaps over 1.2 eV, it missed the refractive index measured below the gap by 3% on average."}, "notes": ["The onsets share the error of HSE06's gap. In our tests on seven magnetic oxides of Ti or V, HSE06's gap was 0.9 to 2.2 eV wider than the measured one.", "Coordinates of k are in the reciprocal axes of the conventional cell.", "The remaining notes are on the crystal's structure and ground state.", "In our tests on five chlorides and bromides, the gap in r²SCAN with a U was up to 1.5 eV too narrow. We have tested no fluoride, whose gap may be several eV too narrow.", "r²SCAN+U+rVV10 can choose the wrong magnetic order, or give one to a crystal that really has none.", "A U can give moments to a compound with one d electron that really has none, as it does the metal SrVO₃, and VO₂, whose ions really pair."], "caution": "Some of these results are doubtful; see the notes after them.", "values": {"refractive_index_at_long_wavelengths": 1.63, "electronic_permittivity": 2.65, "refractive_index_at_589_nm": 1.65, "refractive_index_at_589_nm_by_polarisation": {"at 13° from a": 1.56, "at 56° from c": 1.69, "along b": 1.7}, "birefringence_at_long_wavelengths": 0.128, "birefringence_at_589_nm": 0.136, "abbe_number": 37, "onset_of_direct_absorption_at_1_per_μm_eV": 3.59, "onset_above_band_gap_eV": 0.11, "onset_of_direct_absorption_at_10_per_μm_eV": 6.53, "direct_absorption_at_589_nm_per_μm": 0, "efficiency_of_an_ideal_solar_cell_0.5_μm_thick_by_direct_absorption_percent": 0.3}, "structure": {"cell": {"a": 9.655, "b": 5.97, "c": 6.713, "beta": 133.16}, "sites": [["V", "2a", 0, 0, 0], ["V", "2a", 0.0295, 0, 0.5396], ["O", "2a", 0.2203, 0, 0.8459], ["F", "2a", 0.1388, 0, 0.3848], ["F", "2a", 0.7896, 0, 0.9306], ["F", "2a", 0.8692, 0, 0.6156], ["F", "4b", 0.0725, 0.269, 0.0251], ["F", "4b", 0.4554, 0.2282, 0.4212]], "relaxed_in": "r²SCAN+U+rVV10 (U = 1 eV on V)", "starting_structure": "a calculated one from the Alexandria database"}, "ground_state": {"method": "r²SCAN+U+rVV10", "program": "dft", "energy_above_hull_meV_per_atom": 74, "magnetic_order": "ferromagnetic", "kind_of_order_is_decided_in_this_method": false}, "notes_on_the_results": {"notes": ["Every transition is moved up by 1.84 eV, which makes the least direct gap 3.58 eV, as in HSE06. The band gap in HSE06 is 3.48 eV, and without phonons nothing is absorbed between the two.", "The transition across r²SCAN+U+rVV10's least direct gap, at the zone-boundary point k = (0.5, 0.5, 0), is forbidden or nearly so: its Kane energy 2|p|²/m is under 0.01 eV. No transition at that point up to 3.0 eV higher has a mean Kane energy of 1 eV.", "Some polarisation reaches 1 per μm at 3.58 eV, but from 4.54 to 5.42 eV none does, and only at 6.23 eV do they all. The first polarisation lies along b and the last nearly perpendicular to the bc plane, 90° apart. In between, the strongest absorption falls back to 0.00 per μm, at 4.26 eV.", "Up to 11 eV, the mean ε₂, smoothed by 0.1 eV, has 6 peaks, of which the lowest in energy and the most prominent are 0.15 at 4.5 eV, 4.2 at 7.1 eV, 5.3 at 7.8 eV and 4.2 at 9.8 eV.", "The shift exceeds the gap that it corrects, so the strength of the absorption near the edge is uncertain. Where that absorption is strong, the index is uncertain too, even at long wavelengths. In a magnet one shift for all transitions is crude, and those within an ion's own shell, which colour many such crystals, are missing. Local fields would lower the index and the absorption most for light polarised perpendicular to its chains.", "A weaker band lies below the main absorption, and the onset at 1 per μm may be either's.", "The remaining notes are on the crystal's structure and ground state.", "Another structure of this formula, one from the Materials Project in space group Pc, lies 47 meV per atom below the crystal.", "The magnetic order is undecided, since the lowest states are too close to rank with confidence.", "The gap depends on the order: in r²SCAN+U+rVV10 and on the same k-points, another state, with opposed spins and no net moment, has a gap that is 0.11 eV wider."]}, "run_times": {"this_property": ["HSE06 single point with band energies (10 atoms, 45 k-points, bands at 8 k-points, spin-polarised): 29 s on 16 vCPUs (AMD EPYC).", "r²SCAN+U+rVV10 single point with independent-particle optics (10 atoms, 360 k-points, 90-point k-mesh for the optics, 82 bands, k·p interpolation between the k-points, spin-polarised): 39 s on 16 vCPUs (AMD EPYC).", "r²SCAN+U+rVV10 single point with independent-particle optics (10 atoms, 360 k-points, 1 k-point for the optics, 25 empty bands, spin-polarised): 55 s on 16 vCPUs (AMD EPYC).", "Together these used 33 vCPU-minutes."]}}